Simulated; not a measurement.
{"formula": "BaCu2O2", "space_group": "I4_1/amd", "property": "core-level shift in X-ray photoemission", "of": {"line": "Ba 3d", "reference": "barium, in space group 229"}, "method": {"name": "r²SCAN without spin–orbit coupling, with a core electron taken out of one atom in a supercell of 80 atoms, and the valence electrons relaxed (ΔSCF). Our own script subtracts the reference crystal's result", "program": "VASP 6.6.1, with our DFT code and pydefect 0.10.1 for a charged supercell's images", "known_error": "In our tests on 16 lines of oxides with a gap, 11 shifts were 0.4 to 1.5 eV above the measured ones, by 1.1 on average, and the others, which were Ti's and those of the narrow-gap Bi₂O₂Se, were up to 0.8 below them."}, "notes": ["The hole leaves the supercell charged. The screening part includes a correction of +0.34 eV for its periodic images, with the electrons' permittivity of 5.4 to 5.6 that our DFT code gives in r²SCAN.", "Counted from the valence band's top, as the known error's measurements of such crystals are too, a shift tells as much of that top as of the atom's charge. Counted from the Fermi level, as most spectra are, the line would lie higher by up to that top's real distance from the conduction band. The top is r²SCAN's, whose error differs between kinds of state, so a small shift between two crystals with unlike tops may be the functional's.", "A positive shift is a higher binding energy than the reference's. The initial-state part is from the level's depth in the ground state, and the screening part is positive where the hole is screened less well than in the reference. Satellites, vibrations and surfaces are left out.", "The level's depth is from the crystal's own cell, and the screening part from two runs of the supercell with the same settings, with the hole and without. There the hole's atom is a species of its own, and the others may have softer PAW files.", "The reference was calculated at its measured structure.", "The remaining notes are on the crystal's structure and ground state.", "r²SCAN puts Cu's and Ag's filled d levels too high, so such a compound's gap is typically 0.8 to 1.5 eV too narrow, and can close."], "values": {"binding_energy_from_the_valence_band_top_eV": 779.51, "binding_energy_shift_eV": -0.99, "initial_state_part_eV": -2.46, "screening_part_eV": 1.47, "counted_from": "the valence band's top", "reference_counted_from": "the Fermi level"}, "structure": {"origin_choice": 2, "cell": {"a": 5.729, "c": 10.033}, "sites": [["Ba", "4a", 0, 0.75, 0.125], ["Cu", "8d", 0, 0, 0.5], ["O", "8e", 0, 0.25, 0.1372]], "relaxed_in": "r²SCAN", "starting_structure": "a measured one from the Crystallography Open Database"}, "ground_state": {"method": "r²SCAN", "program": "our DFT code", "energy_above_hull_meV_per_atom": 0, "magnetic_order": "none"}, "run_times": {"this_property": ["Our DFT code, r²SCAN DFPT permittivity and Born charges with their ground state (10 atoms, 5×5×5 k-mesh, 5×5×5 k-mesh for the density and further k-points of its own for the field's response): 19 s on 16 vCPUs (AMD EPYC).", "pydefect, image-charge correction: 2 s on 4 vCPUs (AMD EPYC).", "Its runs, timed or not, include those on its reference."]}}